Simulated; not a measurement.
{"material": "amorphous SiO₂/largely crystalline HfO₂ with an oxide layer of Po, at 3.6×10¹⁴ cations/cm²", "family": "thinner and thicker dipole layers between amorphous silica and largely crystalline hafnia", "design": {"dopant": "Po", "codopant": null, "share": 50, "cations": 4}, "added_cations_1e14_per_cm2": {"Po": 3.63}, "method": "Learned potentials made this structure. NEP89 quenched the two films, and PET-MAD relaxed them, and then, with every mass set to 25 u, melted the middle of the stack at 5000 K, held it at 3200 K for 4.5 ps, cooled it to 1400 K in 9 ps and then to 100 K, and relaxed it. r²SCAN at 500 eV (PAW, Γ point, dipole correction) then relaxed it for up to 12 steps, towards 0.12 eV/Å. Atoms tagged 0 stayed where the potentials put them, and those tagged 2 moved as one body. The undoped stacks' and crystalline oxides' values were calculated beforehand in the DFT code, with the same PAW files. A threshold shift is the vacuum step of a blank, which is the same stack with a layer of HfO₂, less this stack's. The blank's layer has as many cations as this one. What HSE06 adds to the blank is taken from a blank with eight. No cell was tested for whether bonds still join the silica to the hafnia.", "check_against_measurements": "At this dose the method failed its check. With La, Al and Y, mean shifts from the blank were 0.165 V off, where predicting no shift gives 0.166, though the three came out in the measured order. From the stack with no layer, which wasn't the check's zero, they were 0.05 V off. The measured values were interpolated or scaled from other doses, and the other elements and quantities are unchecked at this one. No measured shift was compared for Po.", "limits": "There is no silicon channel, gate metal or fixed charge, and the layer was put at the interface by hand. The potentials have no explicit long-range electrostatics. PET-MAD's energies favour large dipoles more than r²SCAN's do, so it probably exaggerates differences between layers. The slab's free faces can set its gap. The melt's height is fixed by an assumed volume for each oxide, which the added thickness mostly repeats.", "note": "This is one small glass. Its step scatters from glass to glass by 0.6 to 1.2 V, depending on the layer, so only the mean of many is a prediction. A state's shares are as the DFT code divides it among the atoms, and another division would give other shares.", "zero_of_the_shifts": "The blank only adds HfO₂ to HfO₂, which should shift nothing, yet its vacuum step lies 0.21 ± 0.05 V from that of the stack with no layer, for an unknown cause. So the zero of these shifts is unsure by about that much, and those from the blank were mostly more negative than the measured ones.", "threshold_shift_of_all_cells_V": {"mean": -0.795, "standard_error": 0.072, "cells": 125, "mean_from_the_stack_with_no_layer": -0.567}, "r2SCAN": {"vacuum_step_hafnia_less_silica_eV": -1.896, "slab_gap_eV": 2.801, "highest_filled_state_shares": {"Si": 0.03, "O": 0.85, "Hf": 0.01, "Po": 0.12}, "lowest_empty_state_shares": {"Si": 0.02, "O": 0.45, "Hf": 0.01, "Po": 0.52}, "threshold_shift_V": -0.512, "largest_force_left_eV_per_angstrom": 0.098, "dopants": {"Po": {"effective_coordination_number": 3.77, "oxygen_bond_angstrom": 2.085, "share_of_its_oxygens_on_Si": 0.75, "share_of_its_oxygens_on_Hf": 0.38}}, "Si_O_Si_bridges": 35, "oxygens_on_one_Si": 27, "O_O_bonds": 0}, "structure_from_the_learned_potentials": {"cell_angstrom": [10.5, 10.5, 28.0], "elements": "Si O O O O O Si O O O O O Si Si O Si O O O Si O O O Si O Si Si Si O O Si Si O Si Si Si O O O Si Si O Si O O Si O O O O O Si O Si O O O O Si O Si O Si O O O O O O O O O O O O O O O Hf Hf O O O O O Hf Hf Hf Hf O O O O O O O Hf O Hf Hf O Hf O Hf Hf O O O O O Hf O O O O O O Hf O O O Hf O O Hf Hf O Hf O O Hf O Hf Hf O Hf O O O O O O Hf Hf O O Po Po O O O Po Po O O O", "tags": "110111110011111110000100100001110110001000001000001010101010001011100111111222121221212111212211212222212221112112122112121111122212212211122211111111111111", "positions_angstrom": [[2.543, 3.684, 10.554], [5.473, 1.657, 12.809], [5.498, 1.942, 7.762], [8.58, 4.122, 11.091], [1.66, 4.896, 9.933], [4.48, 9.431, 11.4], [2.23, 6.378, 9.415], [10.186, 7.856, 16.706], [8.62, 5.064, 6.662], [3.021, 6.167, 7.968], [6.748, 0.153, 11.042], [8.176, 1.835, 12.408], [5.429, 10.081, 10.254], [9.392, 3.85, 16.464], [2.393, 4.48, 14.633], [7.778, 1.71, 17.932], [3.992, 4.272, 10.762], [2.45, 4.68, 5.759], [6.457, 4.384, 7.991], [3.416, 8.642, 6.223], [3.221, 0.674, 7.402], [8.273, 5.91, 9.195], [1.993, 8.897, 7.019], [6.089, 3.212, 6.939], [8.759, 1.881, 19.23], [8.752, 9.887, 7.284], [2.376, 6.126, 6.453], [6.188, 8.374, 7.774], [5.011, 3.895, 5.936], [4.516, 0.75, 9.572], [8.631, 3.4, 12.586], [6.87, 0.851, 12.505], [9.232, 0.253, 5.984], [7.99, 5.621, 10.763], [0.528, 9.592, 13.429], [0.744, 7.982, 7.545], [3.233, 3.182, 7.754], [9.786, 8.64, 7.456], [1.016, 7.437, 9.064], [7.53, 5.58, 7.778], [8.826, 3.444, 6.563], [0.48, 1.343, 7.602], [0.002, 1.269, 6.042], [3.533, 9.895, 5.192], [10.081, 3.6, 13.204], [3.462, 3.5, 6.155], [7.404, 2.807, 6.092], [4.726, 8.61, 7.156], [8.807, 0.345, 8.603], [3.287, 2.171, 5.248], [8.558, 4.981, 15.688], [3.953, 1.818, 8.303], [1.594, 8.952, 12.375], [2.821, 0.724, 5.795], [2.592, 2.263, 9.696], [9.991, 2.781, 5.635], [10.451, 2.891, 15.751], [9.069, 2.975, 8.105], [3.807, 5.2, 14.263], [6.768, 6.92, 7.356], [9.789, 1.638, 8.662], [0.836, 6.633, 6.615], [0.998, 8.758, 16.406], [7.237, 9.408, 7.11], [4.425, 8.933, 14.304], [10.358, 1.739, 10.19], [9.555, 8.911, 13.313], [3.229, 7.18, 5.542], [1.272, 0.677, 5.281], [1.908, 2.85, 11.924], [7.39, 4.149, 13.362], [6.006, 8.854, 9.316], [8.583, 0.472, 17.283], [1.17, 6.145, 18.81], [0.852, 1.916, 18.651], [10.099, 5.408, 22.758], [2.042, 5.414, 22.798], [7.61, 3.666, 20.99], [6.562, 4.729, 16.373], [0.894, 0.159, 22.378], [6.402, 5.659, 11.108], [10.136, 3.658, 20.801], [2.043, 8.908, 22.798], [6.088, 4.906, 18.335], [4.843, 5.42, 22.739], [2.305, 1.415, 17.179], [3.474, 8.913, 21.263], [1.22, 3.972, 18.87], [4.562, 3.508, 18.43], [7.074, 6.831, 16.851], [4.845, 1.92, 22.741], [1.003, 10.134, 17.355], [10.136, 7.16, 20.802], [4.884, 7.165, 20.781], [3.503, 6.548, 13.455], [3.7, 1.76, 19.127], [8.727, 5.416, 21.286], [6.968, 7.446, 14.152], [8.726, 1.916, 21.285], [0.894, 7.161, 22.38], [7.612, 7.168, 20.99], [6.134, 0.168, 22.373], [4.843, 8.918, 22.737], [3.376, 8.071, 12.238], [0.895, 3.66, 22.38], [2.356, 0.16, 20.98], [4.883, 3.663, 20.785], [6.905, 10.41, 13.848], [6.392, 8.911, 19.034], [2.279, 1.606, 15.231], [6.136, 3.667, 22.372], [2.268, 7.851, 16.779], [4.771, 7.24, 17.606], [7.283, 5.418, 22.802], [3.855, 0.234, 17.022], [2.358, 3.663, 20.983], [10.099, 8.916, 22.757], [1.225, 2.942, 14.191], [0.588, 0.715, 13.037], [2.045, 1.91, 22.797], [4.608, 4.089, 13.417], [6.136, 7.168, 22.37], [3.462, 5.214, 19.171], [10.164, 4.471, 17.749], [5.625, 7.748, 15.69], [6.5, 6.958, 18.801], [6.244, 1.558, 18.385], [3.475, 1.913, 21.266], [7.286, 1.919, 22.808], [7.608, 0.17, 20.991], [9.902, 7.003, 18.522], [7.283, 8.919, 22.803], [3.474, 5.415, 21.265], [5.072, 10.341, 18.603], [2.355, 7.163, 20.978], [8.726, 8.919, 21.284], [9.366, 8.868, 19.156], [4.937, 5.711, 15.402], [7.982, 3.045, 16.979], [4.882, 0.166, 20.784], [10.103, 1.91, 22.754], [10.134, 0.156, 20.798], [3.009, 7.191, 18.472], [10.019, 0.257, 18.655], [3.08, 7.058, 10.586], [1.089, 9.312, 14.907], [5.104, 0.296, 14.88], [1.523, 0.955, 11.061], [5.974, 9.611, 16.409], [5.213, 3.281, 16.575], [3.461, 8.994, 19.206], [8.834, 6.976, 13.741], [5.744, 3.761, 11.813], [8.38, 5.951, 19.124], [8.744, 6.745, 11.706], [2.598, 3.469, 17.539]]}, "structure_after_r2SCAN": {"cell_angstrom": [10.5, 10.5, 28.0], "elements": "Si O O O O O Si O O O O O Si Si O Si O O O Si O O O Si O Si Si Si O O Si Si O Si Si Si O O O Si Si O Si O O Si O O O O O Si O Si O O O O Si O Si O Si O O O O O O O O O O O O O O O Hf Hf O O O O O Hf Hf Hf Hf O O O O O O O Hf O Hf Hf O Hf O Hf Hf O O O O O Hf O O O O O O Hf O O O Hf O O Hf Hf O Hf O O Hf O Hf Hf O Hf O O O O O O Hf Hf O O Po Po O O O Po Po O O O", "tags": "110111110011111110000100100001110110001000001000001010101010001011100111111222121221212111212211212222212221112112122112121111122212212211122211111111111111", "positions_angstrom": [[2.594, 3.645, 10.425], [5.494, 1.717, 12.605], [5.498, 1.942, 7.762], [8.424, 4.137, 11.215], [1.723, 4.929, 9.972], [4.495, 9.503, 11.385], [2.263, 6.403, 9.407], [10.33, 7.7, 16.26], [8.62, 5.064, 6.662], [3.021, 6.167, 7.968], [6.796, 0.189, 10.922], [8.192, 1.833, 12.405], [5.44, 10.106, 10.216], [9.559, 3.714, 16.218], [2.377, 4.444, 14.546], [7.909, 1.561, 17.514], [4.137, 4.031, 10.379], [2.45, 4.68, 5.759], [6.457, 4.384, 7.991], [3.416, 8.642, 6.223], [3.221, 0.674, 7.402], [8.238, 5.882, 9.225], [1.993, 8.897, 7.019], [6.089, 3.212, 6.939], [8.883, 1.726, 18.815], [8.752, 9.887, 7.284], [2.376, 6.126, 6.453], [6.188, 8.374, 7.774], [5.011, 3.895, 5.936], [4.495, 0.781, 9.584], [8.574, 3.392, 12.688], [6.88, 0.872, 12.391], [9.232, 0.253, 5.984], [7.969, 5.669, 10.812], [0.585, 9.631, 13.21], [0.744, 7.982, 7.545], [3.233, 3.182, 7.754], [9.786, 8.64, 7.456], [1.032, 7.442, 9.067], [7.53, 5.58, 7.778], [8.826, 3.444, 6.563], [0.48, 1.343, 7.602], [0.002, 1.269, 6.042], [3.533, 9.895, 5.192], [10.068, 3.597, 13.189], [3.462, 3.5, 6.155], [7.404, 2.807, 6.092], [4.726, 8.61, 7.156], [8.807, 0.345, 8.603], [3.287, 2.171, 5.248], [8.848, 4.93, 15.457], [3.953, 1.818, 8.303], [1.577, 9.045, 12.048], [2.821, 0.724, 5.795], [2.512, 2.218, 9.575], [9.991, 2.781, 5.635], [10.627, 2.683, 15.604], [9.069, 2.975, 8.105], [3.725, 5.194, 14.045], [6.768, 6.92, 7.356], [9.789, 1.638, 8.662], [0.836, 6.633, 6.615], [1.161, 8.606, 16.054], [7.237, 9.408, 7.11], [4.41, 8.832, 14.079], [10.364, 1.724, 10.185], [9.595, 9.008, 13.177], [3.229, 7.18, 5.542], [1.272, 0.677, 5.281], [1.985, 2.846, 11.816], [7.301, 4.007, 13.574], [5.988, 8.848, 9.312], [8.696, 0.307, 16.874], [1.345, 5.966, 18.44], [0.992, 1.749, 18.336], [10.291, 5.241, 22.35], [2.234, 5.246, 22.389], [7.802, 3.498, 20.581], [6.732, 4.546, 15.761], [1.086, -0.009, 21.97], [6.396, 5.749, 11.211], [10.328, 3.49, 20.392], [2.235, 8.74, 22.389], [6.249, 4.738, 17.81], [5.036, 5.252, 22.331], [2.413, 1.284, 16.87], [3.666, 8.745, 20.854], [1.402, 3.791, 18.557], [4.776, 3.34, 17.962], [7.215, 6.709, 16.417], [5.037, 1.752, 22.332], [1.121, 9.984, 16.982], [10.328, 6.992, 20.393], [5.077, 6.997, 20.372], [3.27, 6.55, 13.332], [3.857, 1.599, 18.709], [8.919, 5.248, 20.877], [7.073, 7.48, 13.865], [8.918, 1.748, 20.876], [1.086, 6.993, 21.971], [7.804, 7.0, 20.581], [6.327, 0.0, 21.964], [5.036, 8.75, 22.328], [3.363, 8.127, 12.174], [1.088, 3.492, 21.971], [2.548, -0.008, 20.571], [5.076, 3.496, 20.376], [6.866, 10.386, 13.682], [6.551, 8.716, 18.637], [2.466, 1.516, 14.904], [6.328, 3.499, 21.964], [2.408, 7.694, 16.458], [4.91, 7.071, 17.239], [7.476, 5.25, 22.394], [3.914, 0.043, 16.656], [2.55, 3.496, 20.574], [10.291, 8.749, 22.348], [1.311, 2.866, 13.989], [0.652, 0.761, 12.903], [2.238, 1.742, 22.389], [4.347, 4.106, 13.028], [6.328, 7.0, 21.961], [3.676, 5.056, 18.774], [10.292, 4.308, 17.528], [5.71, 7.657, 15.394], [6.667, 6.749, 18.383], [6.366, 1.424, 17.951], [3.668, 1.745, 20.857], [7.479, 1.752, 22.399], [7.8, 0.002, 20.582], [10.072, 6.792, 18.097], [7.476, 8.751, 22.395], [3.666, 5.247, 20.856], [5.237, 10.143, 18.195], [2.548, 6.995, 20.569], [8.918, 8.751, 20.875], [9.552, 8.679, 18.729], [5.024, 5.634, 14.995], [8.121, 2.9, 16.572], [5.075, -0.002, 20.375], [10.296, 1.742, 22.345], [10.326, -0.011, 20.39], [3.167, 7.008, 18.135], [10.13, 0.082, 18.256], [3.182, 7.08, 10.52], [1.321, 9.179, 14.563], [5.055, 0.205, 14.674], [1.555, 0.946, 10.936], [6.038, 9.529, 16.133], [5.37, 3.101, 16.072], [3.638, 8.831, 18.809], [8.973, 7.101, 13.688], [5.733, 3.764, 11.669], [8.539, 5.789, 18.715], [8.874, 6.705, 11.702], [2.752, 3.311, 17.19]]}, "run_times": ["melt and quench of 2 cells with the learned potential PET-MAD, 64 runs (156 atoms): 1,996 to 5,693 s each on 4 vCPUs (AMD EPYC, Intel Xeon).", "r²SCAN relaxation, 128 runs (156 atoms): 351 to 2,498 s each on 16 vCPUs (AMD EPYC, Intel Xeon).", "HSE06 single point, 4 runs (156 atoms): 860 to 1,402 s each on 16 vCPUs (AMD EPYC, Intel Xeon)."]}